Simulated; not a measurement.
{"formula": "CrPtZn2", "space_group": "Fm-3m", "property": "altermagnetism and spin splitting", "method": {"name": "r²SCAN", "program": "dft", "known_error": "Its classing of a given order agreed with a second analysis for all 137 antiferromagnets in our tests, so it is as sure as the calculated order and structure."}, "notes": ["In the calculated order, spins are opposed in half of the Cr–Cr pairs at 4.31 Å and in all at 6.09 Å. The real crystal's pattern can be another.", "The values leave out spin–orbit coupling.", "The remaining notes are on the crystal's structure and ground state.", "r²SCAN can give a metal moments that are too large, or that the real one lacks, and can choose the wrong order."], "caution": "The crystal's structure or ground state is in some doubt; see the notes after the results.", "structure": {"cell": {"a": 6.093}, "sites": [["Cr", "4a", 0, 0, 0], ["Pt", "4b", 0.5, 0.5, 0.5], ["Zn", "8c", 0.25, 0.25, 0.25]], "relaxed_in": "r²SCAN", "starting_structure": "a calculated one from the Open Quantum Materials Database"}, "values": {"is_altermagnet": false, "largest_spin_moment_within_a_sphere_μB": 3.5}, "ground_state": {"method": "r²SCAN", "program": "dft", "energy_above_hull_meV_per_atom": 0, "magnetic_order": "antiferromagnetic"}, "notes_on_the_results": {"notes": ["It isn't an altermagnet, since a translation takes one spin's atoms to the other's, which makes the two spins' bands the same at every k-point. None of the orders that were searched is one.", "The remaining notes are on the crystal's structure and ground state.", "In its magnetic order, a distortion strains the crystal by up to 0.3%, which is averaged out in the structure that is given."]}}